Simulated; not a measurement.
{"formula": "SrSi2O5", "space_group": "Cmce", "property": "orbital make-up of the electronic states", "method": {"name": "r²SCAN, with Löwdin's projections of the states", "program": "our DFT code", "known_error": "In our tests on 61 crystals, our DFT code and VASP agreed within 0.05 eV on a centre and 1 point on a share nine times in ten, but another choice of orbitals often changes a share by 10 to 60% of itself, and typically moves a centre by 0.1 eV, or by 0.3 for an early metal's d and 0.7 for a metal's p."}, "notes": ["Our DFT code projects the states on free atoms' orbitals, made orthogonal by Löwdin's method, and our own script averages over energy, so counts and shares are approximate.", "A shell's centre is the mean energy of the middle 80% of its filled states, over all its element's atoms, and its marks are the means around their 10% and 90% points. Its count includes its share of the bonds, so a formally empty shell has one too.", "What a shell has below the lowest energy that is counted, as in the 2s bands of N, O and F, is left out, so its count can be short.", "Energies are from the valence-band top, and states are counted down to −12 eV. A shell may have gaps between its marks, so its centre is a mean and needn't be a level. Weight in a distant band can pull a mark far out, and the centre too.", "The shares of the highest filled and the lowest empty state are means over any states that are degenerate with them. Those within 0.3 eV can differ, since a flatter band nearby can outweigh that state.", "The empty d shell of Sr is projected on for the shares, and not for the counts.", "The d shell of Sr is wide enough to take in part of the neighbours' states, so its weight in the filled states can be too high.", "The remaining notes are on the crystal's structure and ground state.", "The gap in r²SCAN is typically 20 to 30% too narrow, by our tests."], "caution": "Some of these results are doubtful; see the notes after them.", "values": {"filled_shells": {"Si 3p": {"electrons_per_atom": 0.9, "centre_eV": -5.43, "lower_mark_eV": -7.5, "upper_mark_eV": -3.2}, "O 2p": {"electrons_per_atom": 5.2, "centre_eV": -3.27, "lower_mark_eV": -6.8, "upper_mark_eV": -0.9}}, "shares_within_0.3_eV_of_the_valence_band_top_percent": {"O 2p": 97, "Si 3p": 1, "Sr 4d": 1, "the rest": 2}, "shares_within_0.3_eV_of_the_conduction_band_bottom_percent": {"Si 3p": 19, "Sr 4d": 5, "O 2p": 3, "the rest": 73}, "shares_of_the_highest_filled_state_percent": {"O 2p": 97, "Sr 4d": 1, "Si 3p": 1, "the rest": 1}, "shares_of_the_lowest_empty_state_percent": {"Si 3p": 17, "Sr 4d": 4, "O 2p": 1, "the rest": 78}}, "structure": {"cell": {"a": 5.242, "b": 9.291, "c": 13.469}, "sites": [["Sr", "8f", 0, 0.1592, 0.0836], ["Si", "8f", 0, 0.0079, 0.6381], ["Si", "8f", 0, 0.1763, 0.8172], ["O", "8e", 0.25, 0.2516, 0.25], ["O", "8f", 0, 0.0143, 0.757], ["O", "8f", 0, 0.1627, 0.3977], ["O", "16g", 0.2455, 0.0923, 0.9065]], "relaxed_in": "r²SCAN", "starting_structure": "a measured one from the Crystallography Open Database"}, "ground_state": {"method": "r²SCAN", "program": "our DFT code", "energy_above_hull_meV_per_atom": 117, "magnetic_order": "none"}, "notes_on_the_results": {"notes": ["The rest of the states lies in shells that aren't named, such as most elements' outer s, or in no orbital, as between the atoms. At the conduction-band bottom it is so large that the named shells are a poor description. Most metals' empty p shells aren't projected on, so their neighbours' counts and shares take in part of that weight.", "The remaining notes are on the crystal's structure and ground state.", "Learned potentials relaxed some other structures of this formula and put them higher, and DFT didn't calculate them, so one may still be lower."]}, "run_times": {"this_property": ["Our DFT code, r²SCAN single point with density of states, 2 runs (32 atoms, 108 k-points, 720-point k-mesh for the density of states): 42 to 70 s each on 16 vCPUs.", "Of these, the runs added for the analysis of the shells used 11 vCPU-minutes.", "Of these, the runs added for the analysis of the band edges used 19 vCPU-minutes."]}}